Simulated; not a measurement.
{"formula": "C3H12Ag2Br2N6S3", "space_group": "P2/c", "property": "effective masses", "method": {"name": "r²SCAN+rVV10 without spin–orbit coupling or phonons, as the bare bands' conductivity masses, averaged over each edge's carriers at 300 K", "program": "The DFT code and BoltzTraP2 26.3.1", "known_error": "In our tests against HSE06 with spin–orbit coupling, r²SCAN's mean masses were 8% off for the electrons of 12 semiconductors and 13% off for the holes of nine, which were mostly too light."}, "notes": ["A carrier's mass is the harmonic mean over directions.", "The distance to the next band is the least at one k-point, among the states within 0.1 eV of the edge.", "The remaining notes are on the crystal's structure and ground state.", "r²SCAN+rVV10 puts Cu's and Ag's filled d levels too high, so such a compound's gap is typically 0.6 to 1.1 eV too narrow, and can close."], "values": {"electron_mass_mₑ": 0.74, "electron_masses_by_direction_mₑ": {"at 26° from [101]": 0.46, "along b": 0.74, "at 34° from a": 1.9}, "electron_density_of_states_mass_mₑ": 0.8, "effective_density_of_conduction_states_at_300_K_per_cm3": 1.8e+19, "conduction_bottom_at": "Γ", "distance_to_the_next_conduction_band_eV": 0.12, "hole_mass_mₑ": 1.9, "hole_masses_by_direction_mₑ": {"along a": 0.85, "along b": 2.5, "normal to the ab plane": 44}, "hole_density_of_states_mass_mₑ": 2.9, "effective_density_of_valence_states_at_300_K_per_cm3": 1.2e+20, "valence_top_at": "Γ", "distance_to_the_next_valence_band_eV": 0.0}, "structure": {"cell": {"a": 4.157, "b": 8.192, "c": 20.437, "beta": 93.62}, "sites": [["Ag", "4g", 0.4697, 0.0483, 0.3222], ["C", "2e", 0, 0.3681, 0.25], ["C", "4g", 0.0808, 0.2389, 0.5946], ["N", "4g", -0.0079, 0.3829, 0.5693], ["N", "4g", 0.0282, 0.1051, 0.9361], ["N", "4g", 0.1776, 0.4483, 0.2952], ["H", "4g", 0.0297, 0.0066, 0.0821], ["H", "4g", 0.0858, 0.4875, 0.5885], ["H", "4g", 0.1607, 0.3886, 0.9713], ["H", "4g", 0.1804, 0.1139, 0.9768], ["H", "4g", 0.1893, 0.4282, 0.7948], ["H", "4g", 0.3034, 0.3877, 0.3319], ["S", "2e", 0, 0.1562, 0.25], ["S", "4g", 0.3185, 0.2311, 0.6663], ["Br", "4g", 0.4564, 0.2546, 0.074]], "relaxed_in": "r²SCAN+rVV10", "starting_structure": "a calculated one from the Materials Project"}, "ground_state": {"method": "r²SCAN+rVV10", "program": "dft", "energy_above_hull_meV_per_atom": 53, "magnetic_order": "none"}, "run_times": {"this_property": ["r²SCAN+rVV10 single point with band energies, 6 runs (56 atoms, 18 k-points): from 12 s (bands at 30 k-points) to 1.7 min (bands at 126 k-points) on 16 vCPUs, summing to 6.3 min.", "BoltzTraP2, band interpolation and Boltzmann transport (56 atoms, 8 bands, 505 irreducible k-points): 22 s on 4 vCPUs (AMD EPYC).", "Together these used 1.7 vCPU-hours."]}}